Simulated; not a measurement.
{"material": "amorphous Al₀.₉Tm₀.₁O₁.₅ on GaN", "family": "amorphous insulators on GaN and silicon carbide", "design": {"channel": "GaN", "host": "Al", "guest": "Tm", "share": 0.1, "nitrogen": 0}, "what": "one periodic stack of amorphous Al₀.₉Tm₀.₁O₁.₅ and GaN(0001), with two interfaces", "formula": "Al45Ga120Tm5H18N120O84", "method": "Quenched from the melt with the learned potential PET-MAD, and partly relaxed in r²SCAN (our DFT code) with the channel's inner planes held. The barriers use this stack's line-up, HSE06 edges for the channel, and dielectric-dependent PBE0 edges for the vibrating glass. The channel is two mirrored halves, whose backs are capped with hydrogen and face each other across a gap.", "check_against_measurements": {"summary": "Barriers for holes were compared with 18 photoemission values from three groups, mostly of simple oxides on GaN. A change of insulator within one group's values was 0.63 eV off, against 1.03 eV for predicting no change, but among the metal oxides alone it was hardly better than predicting no change. Barriers for electrons failed the same check (1.6 eV off, no better than no change), and oxynitrides, the interface's own dipole and the other properties are unchecked.", "properties": {"barrier for holes": {"bar": "missed, with an error in a change of 0.63 eV, where 0.5 was allowed and predicting no change gives 1.03", "least_change_taken_as_resolved": "0.65 eV"}}, "failed": {"barrier for electrons": "an error in a change of 1.63 eV, against a bar of 0.50 and 1.60 for predicting no change"}}, "known_limit": "Against 12 measured cases on GaN and SiC, ten of this method's conduction edges were within about 0.8 eV, as often high as low. MgO's was about 3 eV too low, and that of an oxide of Al and Ti 1.5 eV too high. So a change in the barrier for electrons between insulators was no better than predicting none. Where our DFT code holds a lanthanide's 4f shell in the core, it uses pslibrary's PAW files with an added f projector. That projector was set by agreement with VASP, so a repeat in VASP isn't wholly independent.", "caveats": ["The learned potential treated Tm as Lu. DFT has Tm with its 4f shell in the core, so the edges leave out any 4f levels.", "By our own rule, a cell is partly crystallised if its cations' strongest Bragg peak is over half a perfect crystal's. Glassy ones have 0.15 to 0.4 of it, and some lie between.", "The hybrid's gaps of these glasses can miss those of real films by about 2 eV either way. Silica's is 9.9 eV against a measured 8.9 (Afanas'ev and Stesmans, 2000), and MgO's barriers on GaN are 2.3 eV for holes and 0.1 for electrons, against a measured 1.2 and 2.8 (Supardan and colleagues, 2019)."], "against_photoemission": "This very pair wasn't compared. In the check's Al₂O₃ on GaN, the insulator's conduction edge over the channel's valence edge is 0.13 eV above the median of 3 series of measurements (whose values span 0.8 eV), and the barrier for holes is within 0.1 eV of the median of 2 series of measurements (whose values span 0.8 eV). This design may miss by another amount.", "quench_ps": 13.8, "partly_crystallised": false, "strongest_bragg_peak_of_the_cations": 0.241, "barriers_ev": {"electrons": 3.207, "holes": 0.612}, "r2scan_gap_at_one_k_point_ev": 1.581, "largest_force_left_ev_angstrom": 0.039, "structure_from_learned_potential": {"lattice_angstrom": [[9.567, 5.524, 0.0], [-9.567, 5.524, 0.0], [0.0, 0.0, 45.567]], "sites_fractional": [["Ga", 0.9996, 0.4992, 0.6162], ["Ga", 0.1664, 0.831, 0.618], ["Ga", 0.0067, 0.0046, 0.6171], ["Ga", 0.1617, 0.3306, 0.6139], ["Ga", 0.3328, 0.6587, 0.6165], ["Ga", 0.3325, 0.1677, 0.6142], ["Ga", 0.5038, 0.5005, 0.6124], ["Ga", 0.6708, 0.8347, 0.6084], ["Ga", 0.4948, 0.0006, 0.6136], ["Ga", 0.6611, 0.3287, 0.6145], ["Ga", 0.8397, 0.6654, 0.6165], ["Ga", 0.8233, 0.1571, 0.6175], ["N", 0.17, 0.6655, 0.6023], ["N", 0.327, 0.997, 0.601], ["N", 0.1675, 0.1684, 0.6005], ["N", 0.3337, 0.4968, 0.6008], ["N", 0.4989, 0.8302, 0.6032], ["N", 0.4989, 0.3327, 0.5998], ["N", 0.6745, 0.6694, 0.6006], ["N", 0.838, 0.0002, 0.601], ["N", 0.6638, 0.1645, 0.601], ["N", 0.8322, 0.4959, 0.6018], ["N", 0.0015, 0.834, 0.6032], ["N", 0.9911, 0.3273, 0.6027], ["Ga", 0.1669, 0.6669, 0.5593], ["Ga", 0.3312, 0.9992, 0.5585], ["Ga", 0.1669, 0.1668, 0.5582], ["Ga", 0.3329, 0.4995, 0.5581], ["Ga", 0.498, 0.8325, 0.5581], ["Ga", 0.4996, 0.3325, 0.5576], ["Ga", 0.6686, 0.666, 0.5574], ["Ga", 0.8365, 0.0023, 0.558], ["Ga", 0.6672, 0.1671, 0.5584], ["Ga", 0.8335, 0.4994, 0.5588], ["Ga", 0.0006, 0.8338, 0.5596], ["Ga", 0.9982, 0.3326, 0.5592], ["N", 0.0, 0.5, 0.5447], ["N", 0.1667, 0.8333, 0.5447], ["N", 0.0, 0.0, 0.5447], ["N", 0.1667, 0.3333, 0.5447], ["N", 0.3333, 0.6667, 0.5447], ["N", 0.3333, 0.1667, 0.5447], ["N", 0.5, 0.5, 0.5447], ["N", 0.6667, 0.8333, 0.5447], ["N", 0.5, 0.0, 0.5447], ["N", 0.6667, 0.3333, 0.5447], ["N", 0.8333, 0.6667, 0.5447], ["N", 0.8333, 0.1667, 0.5447], ["Ga", 0.0, 0.5, 0.5017], ["Ga", 0.1667, 0.8333, 0.5017], ["Ga", 0.0, 0.0, 0.5017], ["Ga", 0.1667, 0.3333, 0.5017], ["Ga", 0.3333, 0.6667, 0.5017], ["Ga", 0.3333, 0.1667, 0.5017], ["Ga", 0.5, 0.5, 0.5017], ["Ga", 0.6667, 0.8333, 0.5017], ["Ga", 0.5, 0.0, 0.5017], ["Ga", 0.6667, 0.3333, 0.5017], ["Ga", 0.8333, 0.6667, 0.5017], ["Ga", 0.8333, 0.1667, 0.5017], ["N", 0.1667, 0.6667, 0.4877], ["N", 0.3333, 1.0, 0.4877], ["N", 0.1667, 0.1667, 0.4877], ["N", 0.3333, 0.5, 0.4877], ["N", 0.5, 0.8333, 0.4877], ["N", 0.5, 0.3333, 0.4877], ["N", 0.6667, 0.6667, 0.4877], ["N", 0.8333, 1.0, 0.4877], ["N", 0.6667, 0.1667, 0.4877], ["N", 0.8333, 0.5, 0.4877], ["N", 0.0, 0.8333, 0.4877], ["N", 1.0, 0.3333, 0.4877], ["Ga", 0.1667, 0.6667, 0.4448], ["Ga", 0.3333, 1.0, 0.4448], ["Ga", 0.1667, 0.1667, 0.4448], ["Ga", 0.3333, 0.5, 0.4448], ["Ga", 0.5, 0.8333, 0.4448], ["Ga", 0.5, 0.3333, 0.4448], ["Ga", 0.6667, 0.6667, 0.4448], ["Ga", 0.8333, 1.0, 0.4448], ["Ga", 0.6667, 0.1667, 0.4448], ["Ga", 0.8333, 0.5, 0.4448], ["Ga", 0.0, 0.8333, 0.4448], ["Ga", 1.0, 0.3333, 0.4448], ["N", 0.0, 0.5, 0.4307], ["N", 0.1667, 0.8333, 0.4307], ["N", 0.0, 0.0, 0.4307], ["N", 0.1667, 0.3333, 0.4307], ["N", 0.3333, 0.6667, 0.4307], ["N", 0.3333, 0.1667, 0.4307], ["N", 0.5, 0.5, 0.4307], ["N", 0.6667, 0.8333, 0.4307], ["N", 0.5, 0.0, 0.4307], ["N", 0.6667, 0.3333, 0.4307], ["N", 0.8333, 0.6667, 0.4307], ["N", 0.8333, 0.1667, 0.4307], ["Ga", 0.0, 0.5, 0.3878], ["Ga", 0.1667, 0.8333, 0.3878], ["Ga", 0.0, 0.0, 0.3878], ["Ga", 0.1667, 0.3333, 0.3878], ["Ga", 0.3333, 0.6667, 0.3878], ["Ga", 0.3333, 0.1667, 0.3878], ["Ga", 0.5, 0.5, 0.3878], ["Ga", 0.6667, 0.8333, 0.3878], ["Ga", 0.5, 0.0, 0.3878], ["Ga", 0.6667, 0.3333, 0.3878], ["Ga", 0.8333, 0.6667, 0.3878], ["Ga", 0.8333, 0.1667, 0.3878], ["N", 0.1667, 0.6667, 0.3737], ["N", 0.3333, 1.0, 0.3737], ["N", 0.1667, 0.1667, 0.3737], ["N", 0.3333, 0.5, 0.3737], ["N", 0.5, 0.8333, 0.3737], ["N", 0.5, 0.3333, 0.3737], ["N", 0.6667, 0.6667, 0.3737], ["N", 0.8333, 1.0, 0.3737], ["N", 0.6667, 0.1667, 0.3737], ["N", 0.8333, 0.5, 0.3737], ["N", 0.0, 0.8333, 0.3737], ["N", 1.0, 0.3333, 0.3737], ["H", 0.3333, 1.0, 0.3513], ["H", 0.1667, 0.1667, 0.3513], ["H", 0.3333, 0.5, 0.3513], ["H", 0.5, 0.8333, 0.3513], ["H", 0.6667, 0.6667, 0.3513], ["H", 0.6667, 0.1667, 0.3513], ["H", 0.8333, 0.5, 0.3513], ["H", 0.0, 0.8333, 0.3513], ["H", 1.0, 0.3333, 0.3513], ["Ga", 0.0087, 0.4997, 0.9979], ["Ga", 0.1686, 0.831, 0.9983], ["Ga", 0.0094, 0.0005, 0.0019], ["Ga", 0.1754, 0.3374, 0.002], ["Ga", 0.342, 0.6721, 0.9993], ["Ga", 0.3396, 0.174, 0.0014], ["Ga", 0.5067, 0.5071, 0.9998], ["Ga", 0.6708, 0.8378, 0.0021], ["Ga", 0.499, 0.0002, 0.0011], ["Ga", 0.676, 0.3398, 0.0011], ["Ga", 0.8391, 0.6648, 0.9986], ["Ga", 0.8423, 0.1706, 0.0008], ["N", 0.1728, 0.6676, 0.0132], ["N", 0.3313, 0.002, 0.0141], ["N", 0.1727, 0.1693, 0.0148], ["N", 0.3404, 0.5059, 0.0145], ["N", 0.5055, 0.8387, 0.0152], ["N", 0.5078, 0.3406, 0.0144], ["N", 0.6738, 0.6703, 0.0134], ["N", 0.8406, 0.0025, 0.0144], ["N", 0.6713, 0.1678, 0.013], ["N", 0.8432, 0.5007, 0.0142], ["N", 0.004, 0.831, 0.0137], ["N", 0.0069, 0.3347, 0.0147], ["Ga", 0.1672, 0.6665, 0.0562], ["Ga", 0.3321, 0.9995, 0.057], ["Ga", 0.1675, 0.167, 0.0577], ["Ga", 0.3346, 0.5016, 0.0572], ["Ga", 0.5001, 0.8337, 0.0576], ["Ga", 0.5012, 0.3347, 0.0573], ["Ga", 0.668, 0.6667, 0.0568], ["Ga", 0.8342, 0.0005, 0.0573], ["Ga", 0.6672, 0.1667, 0.0568], ["Ga", 0.8354, 0.5004, 0.0568], ["Ga", 0.0006, 0.832, 0.0567], ["Ga", 0.0008, 0.3343, 0.0572], ["N", 0.0, 0.5, 0.071], ["N", 0.1667, 0.8333, 0.071], ["N", 0.0, 0.0, 0.071], ["N", 0.1667, 0.3333, 0.071], ["N", 0.3333, 0.6667, 0.071], ["N", 0.3333, 0.1667, 0.071], ["N", 0.5, 0.5, 0.071], ["N", 0.6667, 0.8333, 0.071], ["N", 0.5, 0.0, 0.071], ["N", 0.6667, 0.3333, 0.071], ["N", 0.8333, 0.6667, 0.071], ["N", 0.8333, 0.1667, 0.071], ["Ga", 0.0, 0.5, 0.114], ["Ga", 0.1667, 0.8333, 0.114], ["Ga", 0.0, 0.0, 0.114], ["Ga", 0.1667, 0.3333, 0.114], ["Ga", 0.3333, 0.6667, 0.114], ["Ga", 0.3333, 0.1667, 0.114], ["Ga", 0.5, 0.5, 0.114], ["Ga", 0.6667, 0.8333, 0.114], ["Ga", 0.5, 0.0, 0.114], ["Ga", 0.6667, 0.3333, 0.114], ["Ga", 0.8333, 0.6667, 0.114], ["Ga", 0.8333, 0.1667, 0.114], ["N", 0.1667, 0.6667, 0.128], ["N", 0.3333, 1.0, 0.128], ["N", 0.1667, 0.1667, 0.128], ["N", 0.3333, 0.5, 0.128], ["N", 0.5, 0.8333, 0.128], ["N", 0.5, 0.3333, 0.128], ["N", 0.6667, 0.6667, 0.128], ["N", 0.8333, 1.0, 0.128], ["N", 0.6667, 0.1667, 0.128], ["N", 0.8333, 0.5, 0.128], ["N", 0.0, 0.8333, 0.128], ["N", 1.0, 0.3333, 0.128], ["Ga", 0.1667, 0.6667, 0.171], ["Ga", 0.3333, 1.0, 0.171], ["Ga", 0.1667, 0.1667, 0.171], ["Ga", 0.3333, 0.5, 0.171], ["Ga", 0.5, 0.8333, 0.171], ["Ga", 0.5, 0.3333, 0.171], ["Ga", 0.6667, 0.6667, 0.171], ["Ga", 0.8333, 1.0, 0.171], ["Ga", 0.6667, 0.1667, 0.171], ["Ga", 0.8333, 0.5, 0.171], ["Ga", 0.0, 0.8333, 0.171], ["Ga", 1.0, 0.3333, 0.171], ["N", 0.0, 0.5, 0.185], ["N", 0.1667, 0.8333, 0.185], ["N", 0.0, 0.0, 0.185], ["N", 0.1667, 0.3333, 0.185], ["N", 0.3333, 0.6667, 0.185], ["N", 0.3333, 0.1667, 0.185], ["N", 0.5, 0.5, 0.185], ["N", 0.6667, 0.8333, 0.185], ["N", 0.5, 0.0, 0.185], ["N", 0.6667, 0.3333, 0.185], ["N", 0.8333, 0.6667, 0.185], ["N", 0.8333, 0.1667, 0.185], ["Ga", 0.0, 0.5, 0.228], ["Ga", 0.1667, 0.8333, 0.228], ["Ga", 0.0, 0.0, 0.228], ["Ga", 0.1667, 0.3333, 0.228], ["Ga", 0.3333, 0.6667, 0.228], ["Ga", 0.3333, 0.1667, 0.228], ["Ga", 0.5, 0.5, 0.228], ["Ga", 0.6667, 0.8333, 0.228], ["Ga", 0.5, 0.0, 0.228], ["Ga", 0.6667, 0.3333, 0.228], ["Ga", 0.8333, 0.6667, 0.228], ["Ga", 0.8333, 0.1667, 0.228], ["N", 0.1667, 0.6667, 0.242], ["N", 0.3333, 1.0, 0.242], ["N", 0.1667, 0.1667, 0.242], ["N", 0.3333, 0.5, 0.242], ["N", 0.5, 0.8333, 0.242], ["N", 0.5, 0.3333, 0.242], ["N", 0.6667, 0.6667, 0.242], ["N", 0.8333, 1.0, 0.242], ["N", 0.6667, 0.1667, 0.242], ["N", 0.8333, 0.5, 0.242], ["N", 0.0, 0.8333, 0.242], ["N", 1.0, 0.3333, 0.242], ["H", 0.3333, 1.0, 0.2644], ["H", 0.1667, 0.1667, 0.2644], ["H", 0.3333, 0.5, 0.2644], ["H", 0.5, 0.8333, 0.2644], ["H", 0.6667, 0.6667, 0.2644], ["H", 0.6667, 0.1667, 0.2644], ["H", 0.8333, 0.5, 0.2644], ["H", 0.0, 0.8333, 0.2644], ["H", 1.0, 0.3333, 0.2644], ["Al", 0.3486, 0.7151, 0.8895], ["O", 0.3555, 0.3742, 0.6911], ["O", 0.4276, 0.6287, 0.9084], ["O", 0.6753, 0.7022, 0.9153], ["Al", 0.0277, 0.0949, 0.7668], ["Al", 0.3472, 0.3586, 0.9436], ["Al", 0.3372, 0.8299, 0.9412], ["O", 0.5521, 0.542, 0.6516], ["O", 0.7927, 0.8236, 0.8058], ["Al", 0.9978, 0.8511, 0.7422], ["O", 0.1148, 0.1207, 0.8006], ["O", 0.1516, 0.0143, 0.746], ["O", 0.7289, 0.2762, 0.7487], ["O", 0.9069, 0.2351, 0.7101], ["O", 0.7164, 0.5707, 0.8154], ["Tm", 0.3145, 0.3092, 0.8046], ["O", 0.86, 0.469, 0.7021], ["Al", 0.0647, 0.9874, 0.9249], ["Al", 0.2858, 0.8559, 0.6862], ["Al", 0.1953, 0.247, 0.8833], ["O", 0.0259, 0.4733, 0.9588], ["O", 0.8579, 0.0765, 0.7829], ["O", 0.8139, 0.8664, 0.8616], ["O", 0.764, 0.3192, 0.8066], ["O", 0.518, 0.1594, 0.9125], ["O", 0.9131, 0.4277, 0.8615], ["O", 0.6288, 0.4485, 0.9052], ["O", 0.8436, 0.6313, 0.9599], ["O", 0.6174, 0.3238, 0.6544], ["Al", 0.8443, 0.9957, 0.9492], ["O", 0.5503, 0.5982, 0.857], ["O", 0.1552, 0.3366, 0.6547], ["O", 0.841, 0.623, 0.6566], ["O", 0.2464, 0.5659, 0.86], ["Al", 0.4145, 0.627, 0.8419], ["O", 0.5053, 0.6273, 0.7092], ["O", 0.6221, 0.1597, 0.6945], ["O", 0.394, 0.4333, 0.7579], ["O", 0.6545, 0.3626, 0.8547], ["O", 0.5061, 0.2911, 0.7959], ["Al", 0.0863, 0.3059, 0.7215], ["O", 0.1062, 0.1749, 0.7049], ["O", 0.8207, 0.6527, 0.8693], ["O", 0.0044, 0.3398, 0.821], ["O", 0.8936, 0.9354, 0.7455], ["Al", 0.4326, 0.5474, 0.6769], ["O", 0.6343, 0.4875, 0.7053], ["O", 0.658, 0.3322, 0.9599], ["O", 0.8998, 0.984, 0.9133], ["O", 0.393, 0.7206, 0.9603], ["Al", 0.7781, 0.2856, 0.7117], ["O", 0.9976, 0.8143, 0.9134], ["O", 0.3309, 0.6104, 0.6571], ["O", 0.6347, 0.7065, 0.7659], ["Al", 0.5712, 0.0479, 0.8964], ["O", 0.1926, 0.3392, 0.9609], ["O", 0.3869, 0.5483, 0.8072], ["O", 0.0563, 0.282, 0.9099], ["O", 0.0299, 0.5182, 0.6567], ["O", 0.2068, 0.7107, 0.9117], ["Al", 0.1988, 0.633, 0.7372], ["O", 0.6788, 0.9026, 0.6942], ["Tm", 0.9136, 0.3116, 0.7762], ["Al", 0.7933, 0.5527, 0.7255], ["O", 0.4597, 0.0093, 0.9616], ["Al", 0.5369, 0.7027, 0.9404], ["Al", 0.3247, 0.0724, 0.7358], ["Al", 0.0809, 0.6802, 0.7832], ["O", 0.4896, 0.5226, 0.9586], ["Al", 0.4746, 0.1565, 0.674], ["O", 0.6029, 0.9161, 0.7497], ["O", 0.4524, 0.2555, 0.7337], ["O", 0.1742, 0.4801, 0.7098], ["Al", 0.5336, 0.7938, 0.7196], ["Al", 0.7357, 0.8997, 0.7703], ["O", 0.0819, 0.2726, 0.7581], ["Al", 0.6021, 0.9997, 0.6789], ["Al", 0.4651, 0.4214, 0.7242], ["O", 0.0479, 0.5292, 0.76], ["O", 0.9602, 0.7432, 0.7739], ["O", 0.379, 0.6884, 0.7494], ["Tm", 0.9134, 0.0335, 0.8279], ["O", 0.1578, 0.7007, 0.7046], ["O", 0.4586, 0.8814, 0.9112], ["O", 0.0901, 0.6361, 0.8185], ["Al", 0.0806, 0.5067, 0.8411], ["Al", 0.5552, 0.965, 0.8377], ["O", 0.8896, 0.5288, 0.9137], ["O", 0.369, 0.2183, 0.96], ["Al", 0.0435, 0.6854, 0.9276], ["Al", 0.7434, 0.4886, 0.9368], ["Al", 0.5344, 0.5509, 0.8956], ["O", 0.028, 0.1567, 0.8644], ["O", 0.1526, 0.8046, 0.6579], ["Al", 0.5007, 0.1779, 0.9486], ["O", 0.7472, 0.0897, 0.8387], ["Al", 0.6614, 0.3925, 0.8165], ["Al", 0.1593, 0.4888, 0.6716], ["O", 0.0359, 0.0528, 0.6557], ["O", 0.3679, 0.374, 0.9047], ["Al", 0.9108, 0.1331, 0.8929], ["O", 0.4436, 0.0538, 0.7592], ["O", 0.0016, 0.9946, 0.9613], ["O", 0.681, 0.8561, 0.9607], ["O", 0.7486, 0.1101, 0.9], ["Al", 0.4348, 0.8895, 0.7683], ["O", 0.4735, 0.0097, 0.6533], ["O", 0.3344, 0.1787, 0.6548], ["O", 0.2005, 0.1138, 0.9052], ["Al", 0.9952, 0.6413, 0.682], ["Al", 0.7667, 0.6662, 0.7825], ["Al", 0.4497, 0.6007, 0.7708], ["O", 0.9311, 0.7241, 0.7131], ["Al", 0.7998, 0.4884, 0.8782], ["Al", 0.6703, 0.4928, 0.6684], ["O", 0.5066, 0.0626, 0.8612], ["Al", 0.8318, 0.2763, 0.8377], ["O", 0.331, 0.0267, 0.6987], ["O", 0.7651, 0.0844, 0.6544], ["Tm", 0.8913, 0.047, 0.6888], ["Al", 0.2076, 0.2163, 0.6729], ["Al", 0.7349, 0.7024, 0.8416], ["O", 0.4393, 0.8547, 0.6966], ["Tm", 0.4626, 0.24, 0.8762], ["Al", 0.0376, 0.331, 0.9451], ["O", 0.8855, 0.168, 0.9604], ["O", 0.4699, 0.7969, 0.8567], ["O", 0.2368, 0.7906, 0.7624], ["O", 0.7238, 0.5176, 0.7599], ["O", 0.1725, 0.8086, 0.9576], ["O", 0.3118, 0.276, 0.8515], ["Al", 0.8365, 0.7904, 0.8946], ["O", 0.5001, 0.9008, 0.8031], ["Al", 0.5629, 0.2423, 0.7623]]}, "structure_after_r2scan": {"lattice_angstrom": [[9.567, 5.524, 0.0], [-9.567, 5.524, 0.0], [0.0, 0.0, 45.567]], "sites_fractional": [["Ga", 0.9971, 0.4979, 0.6165], ["Ga", 0.1649, 0.8304, 0.6181], ["Ga", 0.0051, 0.0035, 0.6176], ["Ga", 0.1596, 0.3294, 0.6143], ["Ga", 0.33, 0.6574, 0.6169], ["Ga", 0.3306, 0.167, 0.6147], ["Ga", 0.5016, 0.4996, 0.6126], ["Ga", 0.6695, 0.8347, 0.6097], ["Ga", 0.4933, 0.0001, 0.614], ["Ga", 0.6595, 0.3278, 0.6151], ["Ga", 0.8376, 0.6644, 0.6169], ["Ga", 0.8212, 0.1551, 0.6182], ["N", 0.1679, 0.6643, 0.6023], ["N", 0.3257, 0.9968, 0.601], ["N", 0.1658, 0.1676, 0.6006], ["N", 0.3318, 0.4961, 0.6008], ["N", 0.4969, 0.8292, 0.6032], ["N", 0.4974, 0.3321, 0.5999], ["N", 0.6727, 0.6689, 0.6008], ["N", 0.8368, 0.9994, 0.6012], ["N", 0.6628, 0.1641, 0.6012], ["N", 0.8304, 0.4952, 0.6019], ["N", 0.9997, 0.8328, 0.6031], ["N", 0.9893, 0.3264, 0.6027], ["Ga", 0.1667, 0.6668, 0.5595], ["Ga", 0.331, 0.9992, 0.5587], ["Ga", 0.1668, 0.1668, 0.5585], ["Ga", 0.3326, 0.4993, 0.5584], ["Ga", 0.4979, 0.8324, 0.5586], ["Ga", 0.4995, 0.3324, 0.558], ["Ga", 0.6686, 0.6664, 0.5579], ["Ga", 0.8362, 0.0021, 0.5584], ["Ga", 0.6672, 0.1672, 0.5588], ["Ga", 0.8332, 0.4992, 0.5591], ["Ga", 0.0003, 0.8337, 0.5599], ["Ga", 0.9977, 0.3324, 0.5595], ["N", 0.0, 0.5, 0.5447], ["N", 0.1667, 0.8333, 0.5447], ["N", 0.0, 0.0, 0.5447], ["N", 0.1667, 0.3333, 0.5447], ["N", 0.3333, 0.6667, 0.5447], ["N", 0.3333, 0.1667, 0.5447], ["N", 0.5, 0.5, 0.5447], ["N", 0.6667, 0.8333, 0.5447], ["N", 0.5, 0.0, 0.5447], ["N", 0.6667, 0.3333, 0.5447], ["N", 0.8333, 0.6667, 0.5447], ["N", 0.8333, 0.1667, 0.5447], ["Ga", 0.0, 0.5, 0.5017], ["Ga", 0.1667, 0.8333, 0.5017], ["Ga", 0.0, 0.0, 0.5017], ["Ga", 0.1667, 0.3333, 0.5017], ["Ga", 0.3333, 0.6667, 0.5017], ["Ga", 0.3333, 0.1667, 0.5017], ["Ga", 0.5, 0.5, 0.5017], ["Ga", 0.6667, 0.8333, 0.5017], ["Ga", 0.5, 0.0, 0.5017], ["Ga", 0.6667, 0.3333, 0.5017], ["Ga", 0.8333, 0.6667, 0.5017], ["Ga", 0.8333, 0.1667, 0.5017], ["N", 0.1667, 0.6667, 0.4877], ["N", 0.3333, 1.0, 0.4877], ["N", 0.1667, 0.1667, 0.4877], ["N", 0.3333, 0.5, 0.4877], ["N", 0.5, 0.8333, 0.4877], ["N", 0.5, 0.3333, 0.4877], ["N", 0.6667, 0.6667, 0.4877], ["N", 0.8333, 1.0, 0.4877], ["N", 0.6667, 0.1667, 0.4877], ["N", 0.8333, 0.5, 0.4877], ["N", 0.0, 0.8333, 0.4877], ["N", 1.0, 0.3333, 0.4877], ["Ga", 0.1667, 0.6667, 0.4448], ["Ga", 0.3333, 1.0, 0.4448], ["Ga", 0.1667, 0.1667, 0.4448], ["Ga", 0.3333, 0.5, 0.4448], ["Ga", 0.5, 0.8333, 0.4448], ["Ga", 0.5, 0.3333, 0.4448], ["Ga", 0.6667, 0.6667, 0.4448], ["Ga", 0.8333, 1.0, 0.4448], ["Ga", 0.6667, 0.1667, 0.4448], ["Ga", 0.8333, 0.5, 0.4448], ["Ga", 0.0, 0.8333, 0.4448], ["Ga", 1.0, 0.3333, 0.4448], ["N", 0.0, 0.5, 0.4307], ["N", 0.1667, 0.8333, 0.4307], ["N", 0.0, 0.0, 0.4307], ["N", 0.1667, 0.3333, 0.4307], ["N", 0.3333, 0.6667, 0.4307], ["N", 0.3333, 0.1667, 0.4307], ["N", 0.5, 0.5, 0.4307], ["N", 0.6667, 0.8333, 0.4307], ["N", 0.5, 0.0, 0.4307], ["N", 0.6667, 0.3333, 0.4307], ["N", 0.8333, 0.6667, 0.4307], ["N", 0.8333, 0.1667, 0.4307], ["Ga", 0.0, 0.5, 0.3878], ["Ga", 0.1667, 0.8333, 0.3878], ["Ga", 0.0, 0.0, 0.3878], ["Ga", 0.1667, 0.3333, 0.3878], ["Ga", 0.3333, 0.6667, 0.3878], ["Ga", 0.3333, 0.1667, 0.3878], ["Ga", 0.5, 0.5, 0.3878], ["Ga", 0.6667, 0.8333, 0.3878], ["Ga", 0.5, 0.0, 0.3878], ["Ga", 0.6667, 0.3333, 0.3878], ["Ga", 0.8333, 0.6667, 0.3878], ["Ga", 0.8333, 0.1667, 0.3878], ["N", 0.1667, 0.6667, 0.3737], ["N", 0.3333, 1.0, 0.3737], ["N", 0.1667, 0.1667, 0.3737], ["N", 0.3333, 0.5, 0.3737], ["N", 0.5, 0.8333, 0.3737], ["N", 0.5, 0.3333, 0.3737], ["N", 0.6667, 0.6667, 0.3737], ["N", 0.8333, 1.0, 0.3737], ["N", 0.6667, 0.1667, 0.3737], ["N", 0.8333, 0.5, 0.3737], ["N", 0.0, 0.8333, 0.3737], ["N", 1.0, 0.3333, 0.3737], ["H", 0.3333, 1.0, 0.3513], ["H", 0.1667, 0.1667, 0.3513], ["H", 0.3333, 0.5, 0.3513], ["H", 0.5, 0.8333, 0.3513], ["H", 0.6667, 0.6667, 0.3513], ["H", 0.6667, 0.1667, 0.3513], ["H", 0.8333, 0.5, 0.3513], ["H", 0.0, 0.8333, 0.3513], ["H", 1.0, 0.3333, 0.3513], ["Ga", 0.0046, 0.4998, 0.9983], ["Ga", 0.1643, 0.8313, 0.9981], ["Ga", 0.0047, 0.0002, 0.0014], ["Ga", 0.1713, 0.3375, 0.0019], ["Ga", 0.3375, 0.6722, 0.9994], ["Ga", 0.3354, 0.1739, 0.0011], ["Ga", 0.5024, 0.507, 0.9993], ["Ga", 0.6662, 0.8371, 0.002], ["Ga", 0.4953, 0.0003, 0.0007], ["Ga", 0.6723, 0.34, 0.0006], ["Ga", 0.8335, 0.6646, 0.9989], ["Ga", 0.8387, 0.1706, 0.0011], ["N", 0.1692, 0.6683, 0.0134], ["N", 0.3278, 0.0022, 0.0142], ["N", 0.1686, 0.169, 0.0147], ["N", 0.3367, 0.5059, 0.0145], ["N", 0.5017, 0.8391, 0.0153], ["N", 0.5043, 0.3407, 0.0143], ["N", 0.6687, 0.67, 0.0138], ["N", 0.8367, 0.0019, 0.0145], ["N", 0.668, 0.1681, 0.013], ["N", 0.8392, 0.5007, 0.0143], ["N", 0.0, 0.8312, 0.0136], ["N", 0.0036, 0.3345, 0.0151], ["Ga", 0.1669, 0.6667, 0.0562], ["Ga", 0.3316, 0.9996, 0.0568], ["Ga", 0.167, 0.1669, 0.0574], ["Ga", 0.3342, 0.5016, 0.057], ["Ga", 0.4997, 0.8339, 0.0574], ["Ga", 0.5008, 0.3349, 0.057], ["Ga", 0.6671, 0.6665, 0.0567], ["Ga", 0.8338, 0.0003, 0.0572], ["Ga", 0.6667, 0.1667, 0.0566], ["Ga", 0.8348, 0.5002, 0.0567], ["Ga", 0.0003, 0.8322, 0.0565], ["Ga", 0.0006, 0.3342, 0.0573], ["N", 0.0, 0.5, 0.071], ["N", 0.1667, 0.8333, 0.071], ["N", 0.0, 0.0, 0.071], ["N", 0.1667, 0.3333, 0.071], ["N", 0.3333, 0.6667, 0.071], ["N", 0.3333, 0.1667, 0.071], ["N", 0.5, 0.5, 0.071], ["N", 0.6667, 0.8333, 0.071], ["N", 0.5, 0.0, 0.071], ["N", 0.6667, 0.3333, 0.071], ["N", 0.8333, 0.6667, 0.071], ["N", 0.8333, 0.1667, 0.071], ["Ga", 0.0, 0.5, 0.114], ["Ga", 0.1667, 0.8333, 0.114], ["Ga", 0.0, 0.0, 0.114], ["Ga", 0.1667, 0.3333, 0.114], ["Ga", 0.3333, 0.6667, 0.114], ["Ga", 0.3333, 0.1667, 0.114], ["Ga", 0.5, 0.5, 0.114], ["Ga", 0.6667, 0.8333, 0.114], ["Ga", 0.5, 0.0, 0.114], ["Ga", 0.6667, 0.3333, 0.114], ["Ga", 0.8333, 0.6667, 0.114], ["Ga", 0.8333, 0.1667, 0.114], ["N", 0.1667, 0.6667, 0.128], ["N", 0.3333, 1.0, 0.128], ["N", 0.1667, 0.1667, 0.128], ["N", 0.3333, 0.5, 0.128], ["N", 0.5, 0.8333, 0.128], ["N", 0.5, 0.3333, 0.128], ["N", 0.6667, 0.6667, 0.128], ["N", 0.8333, 1.0, 0.128], ["N", 0.6667, 0.1667, 0.128], ["N", 0.8333, 0.5, 0.128], ["N", 0.0, 0.8333, 0.128], ["N", 1.0, 0.3333, 0.128], ["Ga", 0.1667, 0.6667, 0.171], ["Ga", 0.3333, 1.0, 0.171], ["Ga", 0.1667, 0.1667, 0.171], ["Ga", 0.3333, 0.5, 0.171], ["Ga", 0.5, 0.8333, 0.171], ["Ga", 0.5, 0.3333, 0.171], ["Ga", 0.6667, 0.6667, 0.171], ["Ga", 0.8333, 1.0, 0.171], ["Ga", 0.6667, 0.1667, 0.171], ["Ga", 0.8333, 0.5, 0.171], ["Ga", 0.0, 0.8333, 0.171], ["Ga", 1.0, 0.3333, 0.171], ["N", 0.0, 0.5, 0.185], ["N", 0.1667, 0.8333, 0.185], ["N", 0.0, 0.0, 0.185], ["N", 0.1667, 0.3333, 0.185], ["N", 0.3333, 0.6667, 0.185], ["N", 0.3333, 0.1667, 0.185], ["N", 0.5, 0.5, 0.185], ["N", 0.6667, 0.8333, 0.185], ["N", 0.5, 0.0, 0.185], ["N", 0.6667, 0.3333, 0.185], ["N", 0.8333, 0.6667, 0.185], ["N", 0.8333, 0.1667, 0.185], ["Ga", 0.0, 0.5, 0.228], ["Ga", 0.1667, 0.8333, 0.228], ["Ga", 0.0, 0.0, 0.228], ["Ga", 0.1667, 0.3333, 0.228], ["Ga", 0.3333, 0.6667, 0.228], ["Ga", 0.3333, 0.1667, 0.228], ["Ga", 0.5, 0.5, 0.228], ["Ga", 0.6667, 0.8333, 0.228], ["Ga", 0.5, 0.0, 0.228], ["Ga", 0.6667, 0.3333, 0.228], ["Ga", 0.8333, 0.6667, 0.228], ["Ga", 0.8333, 0.1667, 0.228], ["N", 0.1667, 0.6667, 0.242], ["N", 0.3333, 1.0, 0.242], ["N", 0.1667, 0.1667, 0.242], ["N", 0.3333, 0.5, 0.242], ["N", 0.5, 0.8333, 0.242], ["N", 0.5, 0.3333, 0.242], ["N", 0.6667, 0.6667, 0.242], ["N", 0.8333, 1.0, 0.242], ["N", 0.6667, 0.1667, 0.242], ["N", 0.8333, 0.5, 0.242], ["N", 0.0, 0.8333, 0.242], ["N", 1.0, 0.3333, 0.242], ["H", 0.3333, 1.0, 0.2644], ["H", 0.1667, 0.1667, 0.2644], ["H", 0.3333, 0.5, 0.2644], ["H", 0.5, 0.8333, 0.2644], ["H", 0.6667, 0.6667, 0.2644], ["H", 0.6667, 0.1667, 0.2644], ["H", 0.8333, 0.5, 0.2644], ["H", 0.0, 0.8333, 0.2644], ["H", 1.0, 0.3333, 0.2644], ["Al", 0.3366, 0.7132, 0.8892], ["O", 0.3484, 0.3715, 0.6909], ["O", 0.4129, 0.6256, 0.9086], ["O", 0.6619, 0.7034, 0.9148], ["Al", 0.0108, 0.0906, 0.7669], ["Al", 0.3385, 0.3593, 0.9431], ["Al", 0.3275, 0.8296, 0.9409], ["O", 0.5475, 0.5412, 0.6517], ["O", 0.776, 0.8228, 0.8053], ["Al", 0.9867, 0.8483, 0.7423], ["O", 0.0959, 0.1134, 0.8006], ["O", 0.1409, 0.01, 0.7459], ["O", 0.7171, 0.2753, 0.7484], ["O", 0.8969, 0.2298, 0.7106], ["O", 0.6997, 0.5699, 0.8153], ["Tm", 0.2956, 0.3043, 0.8033], ["O", 0.8504, 0.4651, 0.7022], ["Al", 0.0528, 0.9882, 0.924], ["Al", 0.2753, 0.8524, 0.6867], ["Al", 0.1823, 0.2479, 0.8828], ["O", 0.0164, 0.4706, 0.9595], ["O", 0.8424, 0.074, 0.7823], ["O", 0.7994, 0.8665, 0.8612], ["O", 0.7466, 0.3183, 0.8062], ["O", 0.5029, 0.1566, 0.9121], ["O", 0.8945, 0.4248, 0.8618], ["O", 0.6192, 0.4489, 0.9054], ["O", 0.8243, 0.6299, 0.9604], ["O", 0.6123, 0.3225, 0.6546], ["Al", 0.8343, 0.9952, 0.9489], ["O", 0.5345, 0.5977, 0.8567], ["O", 0.1486, 0.3336, 0.6548], ["O", 0.8352, 0.6219, 0.6568], ["O", 0.2296, 0.5615, 0.86], ["Al", 0.3968, 0.6231, 0.8413], ["O", 0.495, 0.623, 0.7093], ["O", 0.6152, 0.156, 0.6945], ["O", 0.3799, 0.4292, 0.7574], ["O", 0.6366, 0.36, 0.8543], ["O", 0.4899, 0.2881, 0.7956], ["Al", 0.0771, 0.3027, 0.7221], ["O", 0.0994, 0.1737, 0.7053], ["O", 0.8043, 0.6515, 0.8692], ["O", 0.9844, 0.3356, 0.8214], ["O", 0.8816, 0.9334, 0.7448], ["Al", 0.4263, 0.5442, 0.6768], ["O", 0.6259, 0.4846, 0.7054], ["O", 0.6506, 0.3313, 0.9597], ["O", 0.8882, 0.9848, 0.9129], ["O", 0.3837, 0.7219, 0.9605], ["Al", 0.7694, 0.2818, 0.7119], ["O", 0.9853, 0.8154, 0.9127], ["O", 0.3236, 0.6062, 0.6571], ["O", 0.619, 0.7027, 0.7655], ["Al", 0.5592, 0.0468, 0.8964], ["O", 0.1843, 0.3385, 0.961], ["O", 0.3693, 0.545, 0.8067], ["O", 0.0463, 0.2814, 0.9103], ["O", 0.0229, 0.5151, 0.6569], ["O", 0.1973, 0.7135, 0.9111], ["Al", 0.1854, 0.6296, 0.7376], ["O", 0.6682, 0.8976, 0.6951], ["Tm", 0.9, 0.3088, 0.7765], ["Al", 0.7835, 0.5479, 0.7261], ["O", 0.4517, 0.0104, 0.9617], ["Al", 0.5263, 0.7042, 0.9397], ["Al", 0.3141, 0.0703, 0.7357], ["Al", 0.0664, 0.6775, 0.7833], ["O", 0.4795, 0.5232, 0.9586], ["Al", 0.4681, 0.1536, 0.6745], ["O", 0.5863, 0.9115, 0.7499], ["O", 0.4425, 0.253, 0.7335], ["O", 0.1625, 0.4759, 0.71], ["Al", 0.5199, 0.788, 0.7199], ["Al", 0.7193, 0.896, 0.7703], ["O", 0.0716, 0.2703, 0.7588], ["Al", 0.5935, 0.9948, 0.6792], ["Al", 0.4562, 0.4198, 0.7243], ["O", 0.0333, 0.5269, 0.7598], ["O", 0.9461, 0.7412, 0.774], ["O", 0.3644, 0.6829, 0.7488], ["Tm", 0.8972, 0.0336, 0.8278], ["O", 0.147, 0.6976, 0.7048], ["O", 0.4506, 0.8799, 0.9115], ["O", 0.0721, 0.6314, 0.8187], ["Al", 0.0626, 0.5026, 0.8414], ["Al", 0.5384, 0.9609, 0.8377], ["O", 0.8804, 0.5327, 0.9137], ["O", 0.362, 0.2203, 0.9601], ["Al", 0.0354, 0.6902, 0.9257], ["Al", 0.7338, 0.4895, 0.9366], ["Al", 0.521, 0.5495, 0.8951], ["O", 0.0137, 0.1575, 0.8644], ["O", 0.1473, 0.8032, 0.6578], ["Al", 0.4922, 0.1784, 0.9482], ["O", 0.7293, 0.0888, 0.8391], ["Al", 0.6443, 0.3919, 0.8161], ["Al", 0.1519, 0.4857, 0.6719], ["O", 0.0307, 0.0494, 0.6562], ["O", 0.3567, 0.3729, 0.9045], ["Al", 0.8988, 0.1358, 0.893], ["O", 0.4314, 0.0513, 0.7595], ["O", 0.9915, 0.9929, 0.9609], ["O", 0.6719, 0.856, 0.9609], ["O", 0.7368, 0.1123, 0.9011], ["Al", 0.4206, 0.8866, 0.7685], ["O", 0.4695, 0.01, 0.6532], ["O", 0.3289, 0.1769, 0.655], ["O", 0.1889, 0.1139, 0.9044], ["Al", 0.9851, 0.6367, 0.6827], ["Al", 0.7516, 0.6645, 0.7823], ["Al", 0.4345, 0.5962, 0.7704], ["O", 0.9202, 0.7195, 0.7134], ["Al", 0.7815, 0.4864, 0.8783], ["Al", 0.6647, 0.4911, 0.6688], ["O", 0.4898, 0.0574, 0.8614], ["Al", 0.8112, 0.2749, 0.8376], ["O", 0.3229, 0.0241, 0.6988], ["O", 0.7579, 0.0748, 0.6544], ["Tm", 0.883, 0.0382, 0.6904], ["Al", 0.201, 0.2134, 0.6734], ["Al", 0.7189, 0.7019, 0.8412], ["O", 0.4287, 0.8501, 0.6961], ["Tm", 0.4418, 0.2298, 0.875], ["Al", 0.0288, 0.3306, 0.9453], ["O", 0.8784, 0.167, 0.9609], ["O", 0.4533, 0.793, 0.8567], ["O", 0.2235, 0.7863, 0.7628], ["O", 0.71, 0.5153, 0.7601], ["O", 0.1628, 0.8076, 0.9574], ["O", 0.2959, 0.2757, 0.8508], ["Al", 0.8222, 0.7906, 0.8939], ["O", 0.4844, 0.8955, 0.8033], ["Al", 0.551, 0.2396, 0.7625]]}, "definitions": "The barrier for holes is the channel's valence edge less the insulator's, and that for electrons is the insulator's conduction edge less the channel's. By our own rule, the glass's valence edge passes over one filled level for every 20 anions, which in oxides usually puts it 0.2 to 0.7 eV under the highest, and with nitrogen can put it further. Its conduction edge passes over up to as many empty levels that are spread over fewer than ten atoms.", "run_times": ["r²SCAN and HSE06 on the channel's crystal in our DFT code (4 atoms): 11 s on 16 vCPUs (Intel Xeon).", "melt, quench and vibrations of the glass with PET-MAD, 6 runs (120 atoms): 2,430 to 3,063 s each on 4 vCPUs (AMD EPYC).", "r²SCAN relaxation of the glass in our DFT code, 6 runs (120 atoms): 122 to 1,299 s each on 16 vCPUs (AMD EPYC, Intel Xeon).", "levels of the glass in our DFT code, once with HSE06 and twice with dielectric-dependent PBE0, 6 runs (120 atoms): 154 to 300 s each on 16 vCPUs (AMD EPYC, Intel Xeon).", "melt and quench of the insulator on the channel with PET-MAD, 10 runs (302 atoms): 809 to 3,175 s each on 16 vCPUs (AMD EPYC, Intel Xeon).", "r²SCAN relaxation of the stack in our DFT code, 10 runs (392 atoms): 352 to 1,225 s each on 16 vCPUs (AMD EPYC, Intel Xeon)."]}